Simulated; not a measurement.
{"formula": "Mg2Ti3O8", "space_group": "P6_3mc", "property": "point defect", "of": {"defect": "O vacancy", "site": ["O", "6c", 0.1634, 0.8366, 0.2713]}, "method": {"name": "r²SCAN supercell at one k-point, searched from several starting structures in PBEsol, corrected for its size, and set against HSE06's band edges", "program": "VASP 6.6.1, with our DFT code for the band edges and the permittivity, and pydefect 0.10.1 for the correction", "known_error": "Seven anion vacancies' levels were 0.6 eV from measured ones on average; formation energies were 0.5 eV off for Schottky and Frenkel pairs, nearly all in halides, and a like calculation of neutral oxygen vacancies was 0.8 eV off."}, "notes": ["In such a compound of Ti, HSE06's gap may be too wide as well as too narrow, and the levels' depths err with it. The edges' error also passes into the formation energies of charged states, and of those with a shallow or localised carrier.", "The remaining notes are on the crystal's structure and ground state.", "In a wide-gap oxide of Ti, V, Nb, Ta, Mo or W, the gap in r²SCAN is typically 0 to 15% below the measured edge of absorption, by our tests."], "caution": "Some of these results are doubtful; see the notes after them.", "values": {"host_band_gap_eV": 4.39, "stable_charges": [2, 1, 0], "further_charges_may_be_stable": true, "transition_levels": [{"charges": "+2/+1", "above_valence_band_eV": 3.38, "below_conduction_band_eV": 1.01, "kind": "electron localised at the defect"}, {"charges": "+1/0", "above_valence_band_eV": null, "below_conduction_band_eV": null}], "formation_energy_with_fermi_level_at_valence_band_top_eV": {"+2": -5.88, "+1": -2.5, "0": null}, "formation_energy_with_fermi_level_in_mid_gap_eV": -1.49, "growth_for_these_energies": {"favours_the_defect": "most", "chemical_potentials_from_elements_at_0_K_eV": {"O": -3.85}, "in_equilibrium_with": ["the phases into which the crystal would decompose, in its place", "solid MgTi₂O₅ from the Materials Project", "solid MgTiO₃ from the Materials Project", "solid Mg₁₁Ti₂₅O₆₀ from the Materials Project"]}, "opposite_growth": {"chemical_potentials_from_elements_at_0_K_eV": {"O": -1.1}, "in_equilibrium_with": ["the phases into which the crystal would decompose, in its place", "O₂ gas at 1000 K and 1 bar"], "adds_to_formation_energy_eV": 2.74}, "unpaired_electrons": {"+2": 0, "+1": 1}, "capture_of_a_carrier": {"charge_before": 1, "captures": "hole", "zero_phonon_line_eV": 3.38, "relaxation_energy_eV": 0.74, "mean_phonon_energy_meV": 75, "huang_rhys_factor": 9.9, "classical_barrier_to_nonradiative_capture_eV": 2.37, "emission_peak_if_radiative_eV": 2.65, "emission_width_at_300_K_eV": 0.58}}, "structure": {"cell": {"a": 5.915, "c": 9.341}, "sites": [["Mg", "2b", "1/3", "2/3", 0], ["Mg", "2b", "1/3", "2/3", 0.3931], ["Ti", "6c", 0.1628, 0.8372, 0.6726], ["O", "2a", 0, 0, 0.0649], ["O", "2b", "1/3", "2/3", 0.7856], ["O", "6c", 0.1634, 0.8366, 0.2713], ["O", "6c", 0.4811, 0.5189, 0.5503]], "relaxed_in": "r²SCAN", "starting_structure": "a calculated one from the Materials Project"}, "ground_state": {"method": "r²SCAN", "program": "our DFT code", "energy_above_hull_meV_per_atom": 48, "magnetic_order": "none"}, "notes_on_the_results": {"notes": ["Charges from +2 to 0 were calculated, in a supercell of 78 atoms whose images lie 10.2 Å apart. There, at one mean-value k-point, away from Γ, VASP relaxed seven defect structures with PBEsol, and then, with r²SCAN, the best at each charge that the defect held. A relaxation stops, often at its first step in the second functional, once it is predicted to gain under 4 meV more in the first or 8 meV in the second, and that gain is counted. One that runs out of steps may have up to 50 meV left. The size correction (after Kumagai and Oba) uses a static permittivity of 8 to 83 by axis. Of three sites it is on the one that is lowest at a charge of +2, by 0.46 and 0.98 eV in PBEsol. Its other charges were started only there, and on another site its levels may differ. Of the four sites that O has, only three were calculated.", "Aligned by the mean electrostatic potential, HSE06's valence-band top lies 0.69 eV below r²SCAN's, and its conduction-band bottom 0.55 eV above r²SCAN's, whose gap is 3.15 eV with the supercell's settings. Unless it is said below, a deep level stays put while those edges move, so its depth changes by that edge's shift.", "At the level (+2/+1) the electron is localised on and around one Ti (one with 6 O neighbours). Its energy is taken from the orbital that it fills, in the distorted cell with that orbital empty, since r²SCAN would spread it out, and moves with the conduction-band bottom from r²SCAN to HSE06. The level (+1/0) isn't given: a further electron may well be held like the one before it, but this method can't show how deeply. It isn't known whether the defect can turn negative.", "At a charge of +2, its 2 nearest Ti (at first 1.91 Å away) move about 0.35 Å outwards, and its nearest Mg (at first 2.08 Å away) moves about 0.3 Å outwards. At a charge of +1 the defect has the localised electron. 40% of its orbital is on one Ti, with 31% on another Ti nearby. The first Ti's 6 bonds to O, of 1.94 to 2.03 Å, lengthen by between 0.01 and 0.07 Å.", "These energies put the crystal 48 meV per atom above its competing phases of other formulas, so it is taken as level with them, which narrows the chemical potentials' range or fixes them.", "At a charge of +1 the defect can capture a hole from the valence-band top, which frees 3.38 eV. The atoms then move, by 1.0 amu^½ Å in mass-weighted distance, and give 0.74 eV to phonons, so the emission peaks at 2.65 eV. Of that relaxation, 0.40 eV is the correction for the cell's size, mostly for the ions' polarisation beyond it. The motion and its forces are only those within the cell. By the forces that set off that motion, the phonons' mean energy is 75 meV, and so the Huang–Rhys factor is 9.9. That makes the band 0.55 eV wide at half its height in the cold, and 0.58 eV at 300 K. The two states' parabolas cross 2.4 eV up, which is the classical barrier to capture without light. Any error in HSE06's gap passes into these energies. Stiff modes rule the phonons' mean energy, so the Huang–Rhys factor is a lower bound. The hole is taken from its band's edge, though by this method it first traps itself in this crystal, by 0.96 eV, which would lower the zero-phonon line by as much. In our tests in GaN, this method's emission peaks were 0.15 to 0.9 eV too low.", "By this method an electron also traps itself in the perfect crystal, by 0.52 eV, so no more than the rest of its depth binds it to the defect.", "These numbers aren't settled, and are only for information. With the Fermi level at the valence-band top, the formation energy came out at 1.87 eV or less at a charge of 0. A bound isn't a run's energy, but that of the next charge with a weakly bound carrier added.", "O₂ is taken as no richer than at 1000 K and 1 bar, and all else is at 0 K. With the Fermi level less than 2.94 eV above the valence-band top its energy is below zero, so it would form until it had pushed the Fermi level back.", "The remaining notes are on the crystal's structure and ground state.", "Learned potentials relaxed some other structures of this formula and put them higher, and DFT didn't calculate them, so one may still be lower."]}, "run_times": {"this_property": ["Our DFT code, r²SCAN single point (26 atoms, 48 k-points): 7 s on 4 vCPUs (Intel Xeon 6975P-C).", "Our DFT code, HSE06 single point with band energies (26 atoms, 32 k-points, bands at 1 k-point): 62 s on 16 vCPUs (AMD EPYC).", "Our DFT code, r²SCAN single point with band energies (26 atoms, 75 k-points, bands at 4 k-points): 15 s on 4 vCPUs (Intel Xeon 6975P-C).", "Our DFT code, r²SCAN DFPT Γ-point phonons, permittivity and Born charges with their ground state (26 atoms, 48 k-points, further k-points of its own for the field's response): 72 s on 16 vCPUs (AMD EPYC).", "pydefect, finite-size charge corrections, 12 runs: 2 to 7 s each on 4 vCPUs (AMD EPYC), summing to 41 s.", "Its runs, timed or not, include those on the perfect crystal, and any on an element, but not those behind its hull of competing phases."]}}